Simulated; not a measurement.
{"formula": "BaCa2SnI8", "space_group": "P2/m", "property": "electric field gradients and quadrupole couplings", "method": {"name": "r²SCAN+rVV10", "program": "dft", "known_error": "In our tests on 74 crystals, 83 quadrupole couplings of various elements lay typically 10% from the measured ones, and within 25% four times in five, though small ones can be far off."}, "notes": ["The gradients are for atoms at rest. Vzz is the tensor's principal value of largest size. A coupling is the size of eQVzz/h, for the isotope's tabulated quadrupole moment Q (Stone, IAEA, INDC(NDS)-0833, 2021). A site's number counts its element's sites in the structure's order.", "Spin–orbit coupling is left out, which can move the gradients at and beside Sn and I. In our tests it moved some heavy elements' by next to nothing, and Bi's in Bi₂Se₃ by over half.", "The remaining notes are on the crystal's structure and ground state.", "The gap of a halide in r²SCAN+rVV10 is typically 25 to 35% too narrow, by our tests.", "With spin–orbit coupling a gap in r²SCAN+rVV10 is usually too narrow, so it needn't be nearer the real one than the gap without."], "caution": "Some of these results are doubtful; see the notes after them.", "structure": {"cell": {"a": 7.23, "b": 9.431, "c": 7.69, "beta": 90.11}, "sites": [["Ba", "1a", 0, 0, 0], ["Ca", "2l", 0.5, 0.2571, 0.5], ["Sn", "1b", 0, 0.5, 0], ["I", "2m", 0.2626, 0, 0.6331], ["I", "2n", 0.2494, 0.5, 0.6524], ["I", "4o", 0.2642, 0.2672, 0.159]], "relaxed_in": "r²SCAN+rVV10", "starting_structure": "a calculated one from the Alexandria database"}, "values": {"sites": {"Ba": {"Vzz_1e21_V_per_m2": -1.4, "asymmetry": 0.54, "isotope": "137Ba", "quadrupole_coupling_size_MHz": 7.96, "highest_NQR_line_MHz": 4.17}, "Ca": {"Vzz_1e21_V_per_m2": -0.46, "asymmetry": 0.7, "isotope": "43Ca", "quadrupole_coupling_size_MHz": 0.452, "highest_NQR_line_MHz": 0.092}, "Sn": {"Vzz_1e21_V_per_m2": 3.42, "asymmetry": 0.4}, "I1": {"Vzz_1e21_V_per_m2": -13.2, "asymmetry": 0.32, "Vzz_axis": "at 81° to its shortest bond (to Ca)", "isotope": "127I", "quadrupole_coupling_size_MHz": 219, "highest_NQR_line_MHz": 64.4}, "I2": {"Vzz_1e21_V_per_m2": -23.8, "asymmetry": 0.99, "isotope": "127I", "quadrupole_coupling_size_MHz": 397, "highest_NQR_line_MHz": 105}, "I3": {"Vzz_1e21_V_per_m2": 23.6, "asymmetry": 0.67, "Vzz_axis": "at 34° to its shortest bond (to Ca)", "isotope": "127I", "quadrupole_coupling_size_MHz": 393, "highest_NQR_line_MHz": 110}}}, "ground_state": {"method": "r²SCAN+rVV10", "program": "dft", "energy_above_hull_meV_per_atom": 67, "magnetic_order": "none"}, "notes_on_the_results": {"notes": ["By Löwdin's projections, I1's p orbital along the axis of Vzz holds 1.88 electrons, and the two across it 1.79 each on average; I2's p orbital along the axis of Vzz holds 1.91 electrons, and the two across it 1.75 each on average; I3's p orbital along the axis of Vzz holds 1.68 electrons, and the two across it 1.85 each on average. These counts move charge from anions to cations, so they compare only between sites with like neighbours, and to about 0.03 electron. In our tests an imbalance of under 0.2 electron followed the gradient poorly.", "Where the asymmetry is near 1, Vzz's sign and axis say little."]}, "run_times": {"this_property": ["r²SCAN+rVV10 single point with electric field gradients (12 atoms, 72 k-points): 13 s on 16 vCPUs (Intel Xeon).", "r²SCAN+rVV10 single point (12 atoms, 72 k-points): 22 s on 16 vCPUs (Intel Xeon).", "Together these used 9.3 vCPU-minutes."]}}